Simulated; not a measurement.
{"formula": "La2FeGa2Ge4", "space_group": "I4/mmm", "property": "Bader charges", "method": {"name": "r²SCAN, with Bader's analysis of the density", "program": "our DFT code", "known_error": "In our tests on over 100 crystals, our DFT code's and VASP's mean charges of an element differed by 0.01 e in the median, and by about 0.3 e at most, in perchlorates, where our DFT code's match a calculation with all the electrons."}, "notes": ["A Bader charge is not an oxidation state: in a salt it's usually smaller, and in an alloy it also counts how the atoms share the space.", "Our own script averages the atoms' charges, and gives any maximum of the density on a bond between two like atoms of a non-metal or metalloid to those atoms.", "Electrons between the atoms, as in an electride, count as an atom's unless the density has a maximum there.", "The remaining notes are on the crystal's structure and ground state.", "r²SCAN puts the magnetic metals Cr, Fe and Co too low in energy beside many of their compounds, so one that has been made can seem unstable, most of all where that element is among its competing phases.", "r²SCAN can give a metal moments that are too large, or that the real one lacks, and can choose the wrong order."], "caution": "The crystal's structure or ground state is in some doubt; see the notes after the results.", "values": {"mean_charges_e": {"La": 1.42, "Fe": 0.29, "Ga": -0.24, "Ge": -0.66}, "mean_basin_volumes_Å3": {"La": 21.6, "Fe": 14.1, "Ga": 18.8, "Ge": 21.6}}, "structure": {"cell": {"a": 6.361, "c": 8.967}, "sites": [["La", "4d", 0, 0.5, 0.25], ["Fe", "2a", 0, 0, 0], ["Ga", "4e", 0, 0, 0.2862], ["Ge", "8h", 0.284, 0.284, 0]], "relaxed_in": "r²SCAN", "starting_structure": "a calculated one from the Alexandria database"}, "ground_state": {"method": "r²SCAN", "program": "our DFT code", "energy_above_hull_meV_per_atom": 111, "magnetic_order": "antiferromagnetic"}, "notes_on_the_results": {"notes": ["The remaining notes are on the crystal's structure and ground state.", "In its magnetic order, a distortion strains the crystal by up to 0.3%, which is averaged out in the structure that is given."]}, "run_times": {"this_property": ["Our DFT code, r²SCAN single point with Bader charges (18 atoms, 256 k-points, spin-polarised): 48 s on 16 vCPUs (AMD EPYC)."]}}